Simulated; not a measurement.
{"step": "Rh(EtCp)(CO)2* → Rh(EtCp)(CO)* + CO*", "covered_by": "(EtCp)*, 2 in the cell, or 1.3 a nm²", "abbreviations": {"EtCp": "ethylcyclopentadienyl, C7H9"}, "face": "Rh(111)", "about": "Part of a network of reactions for the thermal atomic layer deposition of Rh on itself. The slab was cut from the crystal at rev-vdW-DF2's lattice (a = 3.811 Å), and is 6.6 Å thick, with its lowest 50% of atoms held. In rev-vdW-DF2's tests of this slab with Cl, CO and an adatom, a finer k-mesh than the energies' moved an energy of adsorption by up to 0.01 eV (0.6%), a wider cell (where the site was the same) by 0.04 eV (2.1%), and more held layers by 0.06 eV (3.0%), where the percentages are of those energies' mean size. The clean slab has no moment in rev-vdW-DF2, but r²SCAN+rVV10 has a magnetic state that is 3 meV an atom lower, which isn't used.", "method": "Plane-wave PAW DFT in our DFT code. rev-vdW-DF2 made the structures and vibrations, from starts that learned potentials proposed, and r²SCAN+rVV10, optB88-vdW and RPBE are single points on those structures. optB88-vdW is close kin to rev-vdW-DF2, so their agreement shows little. RPBE has no dispersion, so it binds large fragments too weakly, to the slab and to each other. A star marks what is adsorbed. Energies are electronic, with no zero-point energy unless they say so. PET-MAD ran with D3 dispersion. The slab is Rh100, with its lowest 50 atoms held, in a cell of 1.57 nm² by 25 Å, with a dipole correction. Its k-mesh is 2×2 shifted for structures and 3×3 for energies, which are extrapolated from a Gaussian smearing of 0.2 eV. Each energy had a search for lower electronic states. rev-vdW-DF2's also tested for a magnet, and the other methods have spin only where it found one. In a bond or a structure the slab's atoms are marked (s) and the layer's (l), and z is from the slab's highest atom under the layer alone. Atoms count as bonded within 1.22 times the sum of their covalent radii plus 0.1 Å, and hollows of different stacking aren't told apart. Wavenumbers are with the slab held still, so by the reduced mass the stretch of a bond to one of its atoms is too low, by up to about half where that atom is much the lighter. The layer is held still too, so the stretch of a heavy atom's bond to one of its light atoms can be several times too low. The layer's copies are spectators, and whatever the equation names is added to them. Every structure has that same count, which stay whole on the slab but are arranged anew, and its energy is taken against the layer alone, as its own search arranged it, which needn't be the lowest way. What is added can squeeze the spectators into the rest of a small cell, which can cost more than on a wide face at this coverage. Only a metal atom that is added, bare or in a complex, may bond to spectators, and not if one of its ligands is their like. Any other bond to one counts as another species, and so as another step. Whether such a layer would form, or last at a process's temperature, isn't tested here. Each reactant and product is at its lowest found, in a cell of its own with the whole layer. But Rh(EtCp)(CO)2* was sought by landing the free molecule, so a lower form may lie behind a barrier. A path may pass through such a form, and the values still count from the given one.", "the_layer_alone_in_rev-vdW-DF2": {"copies_by_their_bonds": {"C to 1 Rh (×5)": 2}}, "search": "The learned potential PET-MAD began 18 scans and 40 guesses with the bonds half made, tried tops in 64 further arrangements of the spectators, and refined the lowest. DFT tried 3 of its lowest paths, and a lower one may exist. Moves between sites, of the spectators too, are taken to be faster than the step.", "known_errors": ["Against 15 barriers of small molecules on Ru, Rh, Ir and NiAl, derived from measurements (three are those of functionals that match molecular beams, one of them RPBE), the mean absolute error was 0.41 eV (46% of the mean size) in rev-vdW-DF2, 0.50 (55%) in r²SCAN+rVV10, 0.35 (39%) in optB88-vdW and 0.16 (18%) in RPBE. On average rev-vdW-DF2 put the 7 from the gas 0.56 eV (77%) too low, the 5 splittings on the surface 0.29 eV (31%) too low and the 3 recombinations 0.28 eV (22%) too high. In rev-vdW-DF2, 29 differences between them of over 0.2 eV (0.87 on average) were 58% off, and 86% had the right sign. So rev-vdW-DF2 missed our pass mark (0.2 eV and 25%, with differences under 50% off and 85% right in sign). RPBE met it. Trends between faces are barely tested. No measured case had a halogen, a precursor or a large ligand, or was on Mo or a silicide.", "In all 26 whole reactions that were checked against tabulated enthalpies (of metal halides, carbonyls and RuO₄), all four methods put the way from the gaseous precursor to the film too far uphill, by a mean 1.6 to 1.9 eV a molecule (47% to 57% of the mean size). Their spread doesn't show this error, and how it's shared among the steps is unknown.", "That check is of clean faces. Among spectators only two values were checked, water's binding among O on Ru and CO's barrier to burning among O on Rh (with 0.44 of a layer, against the measured 0.5), and the mean absolute error was 0.18 eV (20% of the mean size) in rev-vdW-DF2, 0.33 (37%) in r²SCAN+rVV10, 0.18 (21%) in optB88-vdW and 0.27 (30%) in RPBE. These are too few for a pass.", "A lower arrangement may exist. A fragment that is no step's reactant has seldom had such a start.", "Of 161 random states and tops on covered faces, a search twice as long from another seed found one lower by over 0.1 eV for 29 (18%), by 1.12 eV at most, and only a higher one for 25. It found one for 1 of the 2 that had none.", "In 14 random cases with no spin in the narrower cells, VASP's r²SCAN+rVV10 gave the saddles' heights over their two ends within 0.008 eV of this program's on average (1.0% of their mean size), and 0.04 eV at worst."], "outcome": "The top is a saddle that was converged on DFT's forces, with a negative curvature along its mode. DFT relaxations from its two sides gave the structures before and after it. Those could stop at 0.05 eV/Å, so either may be a shelf and no true minimum.", "top_above_the_reactants_eV": {"covered": {"rev-vdW-DF2": 0.07, "r²SCAN+rVV10": 0.05, "optB88-vdW": 0.07, "RPBE": 0.18, "range": "0.13 eV, of values near zero (0.02 eV without RPBE)"}}, "top_above_the_free_molecule_eV": {"covered": {"rev-vdW-DF2": -3.37, "r²SCAN+rVV10": -3.91, "optB88-vdW": -3.5, "RPBE": -0.8, "range": "3.11 eV, 107% of their mean size (0.54 eV without RPBE)", "signs": "agree"}, "clean": {"rev-vdW-DF2": -3.33, "r²SCAN+rVV10": -3.87, "optB88-vdW": -3.37, "RPBE": -1.25}}, "rise_of_the_top_from_the_clean_face_eV": {"rev-vdW-DF2": -0.04, "r²SCAN+rVV10": -0.04, "optB88-vdW": -0.13, "RPBE": 0.45, "range": "0.58 eV, 352% of their mean size (0.09 eV without RPBE)", "signs": "differ, but only by RPBE's"}, "entrance": "PET-MAD pressed the molecule through the layer onto the slab and lifted it off in several ways, and DFT relaxed only the highest point of the lowest one or two, with the height of its centre held and springs that keep its bonds from stretching far, which can raise it. A point whose layer then moved by over 0.8 Å is passed over, so the easiest way in may be lower. It lay 4.9 Å from the slab, and at -0.30 eV against the free molecule in rev-vdW-DF2. So no clear barrier over the gas was seen, but the potential may hide one further in.", "rates": {"about": "By transition-state theory, at kT/h over the highest in free energy of the top and the two sides, with no tunnelling, diffusion or count of equivalent paths. Where two fragments meet, a constant is per site, and is to be multiplied by both coverages. The adsorbate's atoms vibrate harmonically on a rigid slab, with imaginary modes and those under 50 cm⁻¹ raised to that, which understates the entropy of what is loosely bound. They leave out the layer's own vibrations and the entropy of its arrangements. The products apart have no energy here, so no rise to them is counted.", "°C": [200, 300, 400], "forward": {"rev-vdW-DF2_zero_point_change_to_the_top_eV": -0.01, "rev-vdW-DF2_prefactor_over_the_top_at_300_°C_per_s": "2.0e+12", "log10_rate_constant_per_s": {"rev-vdW-DF2": [11.7, 11.8, 11.9], "r²SCAN+rVV10": [11.8, 11.9, 12.0], "optB88-vdW": [11.7, 11.8, 11.9], "RPBE": [10.5, 10.8, 11.0], "range": [1.3, 1.1, 1.0], "range_without_RPBE": [0.1, 0.1, 0.1]}}, "from_the_gas": {"about": "Of an ideal gas that is trapped at every collision, and then either leaves or takes this step, on 15 sites a nm². It assumes a free way to where the path begins, which may be a ready hole in the layer, so the real chance may be orders of magnitude lower.", "collisions_per_site_and_s_at_10_Pa": [5100.0, 4600.0, 4300.0], "log10_chance_per_collision_if_the_way_in_is_free": {"rev-vdW-DF2": [0.0, 0.0, 0.0], "r²SCAN+rVV10": [0.0, 0.0, 0.0], "optB88-vdW": [0.0, 0.0, 0.0], "RPBE": [0.0, -0.1, -0.6], "range": [0.0, 0.1, 0.6], "range_without_RPBE": [0.0, 0.0, 0.0]}}}, "in_rev-vdW-DF2": {"apart": {"Rh(EtCp)(CO)2*": "Rh to 3 Rh; C to 1 Rh (×2)"}, "along_the_path": {"before": {"eV_against_the_top_on_the_structures_mesh": -0.08, "parting_Rh1–C20_Å": 2.08, "bonded": "Rh to 3 Rh; C to 1 Rh (×2)"}, "top": {"eV_against_the_top_on_the_structures_mesh": 0.0, "parting_Rh1–C20_Å": 2.49, "bonded": "Rh to 3 Rh; C to 1 Rh (×2)"}, "after": {"eV_against_the_top_on_the_structures_mesh": -0.67, "parting_Rh1–C20_Å": 3.54, "bonded": "Rh to 3 Rh; C to 1 Rh; C to 3 Rh"}}, "at_the_top": {"bonds_to_the_slab_Å": {"Rh1–Rh(s)": [2.58, 2.74, 2.75], "C18–Rh(s)": [1.94], "C20–Rh(s)": [1.85]}, "own_bonds_Å": {"C2–C6": 1.52, "Rh1–C9": 2.29, "C6–C9": 1.49, "Rh1–C10": 2.25, "C9–C10": 1.44, "Rh1–C12": 2.25, "C10–C12": 1.42, "Rh1–C14": 2.25, "C12–C14": 1.44, "Rh1–C16": 2.3, "C9–C16": 1.44, "C14–C16": 1.42, "Rh1–C18": 2.03, "C18–O19": 1.19, "Rh1–C20": 2.49, "C20–O21": 1.18}, "bader_charge_e": -0.29, "bader_charges_e": {"Rh1": 0.38, "C2": 0.02, "C6": 0.06, "C9": -0.06, "C10": -0.08, "C12": -0.07, "C14": -0.09, "C16": -0.09, "C18": 0.78, "O19": -1.14, "C20": 0.85, "O21": -1.14}, "work_function_eV": {"the_layer_alone": 4.13, "with_it": 3.95}, "wavenumbers_cm-1": "149i 55 59 65 68 84 106 114 124 150 162 233 238 241 270 271 310 333 387 394 418 443 461 505 543 552 622 752 784 791 807 860 879 886 967 1017 1023 1034 1049 1053 1189 1219 1239 1287 1333 1344 1357 1388 1399 1422 1440 1453 1720 1838 2817 2898 2907 2978 3012 3090 3133 3143 3161", "to_the_nearest_spectators_Å": ["O19–H(l) 2.30", "O19–H(l) 2.56"], "structure_Å": "Rh1 0.00 0.00 2.06; C2 -3.18 -1.97 3.31; H3 -3.34 -1.41 4.25; H4 -3.29 -1.27 2.46; H5 -3.99 -2.71 3.24; C6 -1.82 -2.64 3.27; H7 -1.74 -3.40 4.07; H8 -1.70 -3.20 2.32; C9 -0.66 -1.71 3.43; C10 -0.65 -0.46 4.16; H11 -1.51 0.03 4.59; C12 0.68 0.03 4.20; H13 1.01 0.96 4.66; C14 1.51 -0.89 3.47; H15 2.58 -0.79 3.28; C16 0.69 -1.97 3.03; H17 1.02 -2.84 2.45; C18 -1.30 1.55 1.93; O19 -1.73 2.28 2.77; C20 1.81 1.68 1.73; O21 2.29 2.15 2.69; Rh(s) -0.04 -1.18 -0.23; Rh(s) -1.42 1.19 0.03; Rh(s) 1.35 1.19 0.00; H(l) -1.31 4.52 2.42; H(l) -3.92 3.53 2.28"}}, "run_times": ["a search for a fragment's layers with the learned potential PET-MAD (196 atoms): 5,414 s on 16 vCPUs (AMD EPYC).", "anneals by molecular dynamics, and relaxations with a learned potential, and not DFT (132 atoms): 115 s on one shared H100.", "relaxations with a learned potential, and not DFT (132 atoms): 2 s on one shared H100.", "rev-vdW-DF2 relaxation of a slab in our DFT code, 4 runs (132 atoms): 278 to 805 s each on 16 vCPUs (AMD EPYC).", "rev-vdW-DF2 single point on a slab in our DFT code, with a search for lower electronic states, 4 runs (132 to 153 atoms): 205 to 1,802 s each on 16 vCPUs (AMD EPYC, Intel Xeon).", "a search for a fragment's poses with the learned potential PET-MAD (121 atoms): 2,122 s on 16 vCPUs (AMD EPYC).", "a search for a step's saddles with the learned potential PET-MAD, 2 runs (121 to 153 atoms): 798 to 1,213 s each on 16 vCPUs (AMD EPYC, Intel Xeon).", "a search for a fragment's poses among spectators with the learned potential PET-MAD (153 atoms): 3,088 s on 16 vCPUs (Intel Xeon).", "rev-vdW-DF2 search for a saddle and its ends in our DFT code, with the learned potential PET-MAD choosing the steps (153 atoms): 1,999 s on 16 vCPUs (AMD EPYC).", "r²SCAN+rVV10 single point on a slab in our DFT code, with a search for lower electronic states, 2 runs (132 to 153 atoms): 528 to 1,093 s each on 16 vCPUs (AMD EPYC, Intel Xeon).", "optB88-vdW single point on a slab in our DFT code, with a search for lower electronic states, 2 runs (132 to 153 atoms): 127 to 137 s each on 16 vCPUs (AMD EPYC).", "RPBE single point on a slab in our DFT code, with a search for lower electronic states, 2 runs (132 to 153 atoms): 146 to 193 s each on 16 vCPUs (Intel Xeon).", "rev-vdW-DF2 force constants of an adsorbate by finite differences in our DFT code, 4 runs (153 atoms): 1,015 to 1,531 s each on 16 vCPUs (AMD EPYC)."]}